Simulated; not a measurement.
{"series": "ZrO2 with 2n Sc on cation sites and n anion vacancies, in a cell of 32 formula units, as a (111) film at 0% strain", "what_changes": "the number n", "about": "These values are gathered from the members' own records, and the series may have further members that aren't given here. A pair of members is compared in the methods that have both. The methods disagree on it if two put it in opposite orders, each by more than any stated margin, and it's otherwise too close to tell if one is within that margin. Signs are counted likewise. A percentage is null where the mean size is within the margin. Agreement between methods doesn't show that they're right.", "quantities": [{"quantity": "the monoclinic (P2₁/c) phase's energy over that of the polar phase in the film's named orientation, in meV per formula unit", "methods_and_checks": ["DFT, from structures that the learned potential PET-MAD proposed. Each semilocal functional has its own relaxations, and any other method is a single point on those of r²SCAN+rVV10. A film is a bulk cell, strained from its own composition's stress-free polar phase. This phase takes its lowest orientation on that plane in r²SCAN+rVV10, while the polar one that it's set against isn't turned. The other methods mostly keep that orientation, which needn't be their lowest. The nearest checks against measurements follow, for r²SCAN+rVV10. The tetragonal phase's energy over the monoclinic's at 0 K, against the heats of that change in hot HfO2 and ZrO2: 28% too high on 2 values (mark 30%); the change is 98% off. This missed our marks. Whether the dopants with which one lab found a high remanent polarisation (Y, La, Sr, Ba, Nd, Sm and Er) favour polar over monoclinic HfO2, at 6.25%, more than those with a low one (Al, Ga, In, Mg, Co and Ni): 42 of 42 pairs go the right way. This met our marks. The order within either group wasn't tested. Which way HfO2's phases move with more Y, Sr, Ba, Mg or Ce, against experiment: 5 of 6 go the right way. This met our marks. The wrong one is Mg's."], "members": [{"member": "n = 0 (Zr32O64)", "note": "Its own record lists a doubt. The cell that is listed as the monoclinic phase is strongly distorted, and lies 37% of the way to the tetragonal phase.", "r²SCAN": 27.6, "PBEsol": 36.7, "LDA": 58.0, "HSE06": 16.1}, {"member": "n = 1 (Zr30Sc2O63)", "note": "Its own record lists a doubt. The cell that is listed as the monoclinic phase is strongly distorted, and lies 43% of the way to the tetragonal phase. In LDA, the monoclinic phase relaxed to a structure nearer to the tetragonal phase.", "r²SCAN": 25.3, "PBEsol": 33.8, "HSE06": 16.7}, {"member": "n = 2 (Zr28Sc4O62)", "note": "Its own record lists a doubt. The cell that is listed as the polar phase is strongly distorted, and lies 25% of the way to the tetragonal phase.", "r²SCAN": 72.3, "PBEsol": 68.4, "LDA": 76.7, "HSE06": 76.4}]}, {"quantity": "the tetragonal (P4₂/nmc) phase's energy over that of the polar phase in the film's named orientation, in meV per formula unit", "methods_and_checks": ["DFT, from structures that the learned potential PET-MAD proposed. Each semilocal functional has its own relaxations, and any other method is a single point on those of r²SCAN+rVV10. A film is a bulk cell, strained from its own composition's stress-free polar phase. This phase takes its lowest orientation on that plane in r²SCAN+rVV10, while the polar one that it's set against isn't turned. The other methods mostly keep that orientation, which needn't be their lowest. The nearest checks against measurements follow, for r²SCAN+rVV10. The tetragonal phase's energy over the monoclinic's at 0 K, against the heats of that change in hot HfO2 and ZrO2: 28% too high on 2 values (mark 30%); the change is 98% off. This missed our marks. Whether the dopants with which one lab found a high remanent polarisation (Y, La, Sr, Ba, Nd, Sm and Er) favour polar over monoclinic HfO2, at 6.25%, more than those with a low one (Al, Ga, In, Mg, Co and Ni): 42 of 42 pairs go the right way. This met our marks. The order within either group wasn't tested. Which way HfO2's phases move with more Y, Sr, Ba, Mg or Ce, against experiment: 5 of 6 go the right way. This met our marks. The wrong one is Mg's."], "members": [{"member": "n = 0 (Zr32O64)", "r²SCAN+rVV10": 27.8, "r²SCAN": 31.0, "PBEsol": 27.1, "LDA": 12.6, "HSE06": 32.5}, {"member": "n = 1 (Zr30Sc2O63)", "r²SCAN+rVV10": 11.1, "r²SCAN": 16.7, "PBEsol": 11.5, "LDA": -5.6, "HSE06": 18.3}, {"member": "n = 2 (Zr28Sc4O62)", "note": "Its own record lists a doubt. The cell that is listed as the polar phase is strongly distorted, and lies 25% of the way to the tetragonal phase.", "r²SCAN": -3.6, "LDA": -26.3, "HSE06": -2.2}]}, {"quantity": "the best-oriented polar phase's energy over that of the polar phase in the film's named orientation, in meV per formula unit", "methods_and_checks": ["DFT, from structures that the learned potential PET-MAD proposed. Each semilocal functional has its own relaxations, and any other method is a single point on those of r²SCAN+rVV10. A film is a bulk cell, strained from its own composition's stress-free polar phase. This phase takes its lowest orientation on that plane in r²SCAN+rVV10, while the polar one that it's set against isn't turned. The other methods mostly keep that orientation, which needn't be their lowest. The nearest checks against measurements follow, for r²SCAN+rVV10. The tetragonal phase's energy over the monoclinic's at 0 K, against the heats of that change in hot HfO2 and ZrO2: 28% too high on 2 values (mark 30%); the change is 98% off. This missed our marks. Whether the dopants with which one lab found a high remanent polarisation (Y, La, Sr, Ba, Nd, Sm and Er) favour polar over monoclinic HfO2, at 6.25%, more than those with a low one (Al, Ga, In, Mg, Co and Ni): 42 of 42 pairs go the right way. This met our marks. The order within either group wasn't tested. Which way HfO2's phases move with more Y, Sr, Ba, Mg or Ce, against experiment: 5 of 6 go the right way. This met our marks. The wrong one is Mg's."], "members": [{"member": "n = 0 (Zr32O64)", "r²SCAN+rVV10": 0.0, "r²SCAN": 0.0, "PBEsol": 0.0, "LDA": 0.0, "HSE06": 0.0}, {"member": "n = 1 (Zr30Sc2O63)", "r²SCAN+rVV10": -0.2, "r²SCAN": -0.3, "PBEsol": -0.3, "LDA": -0.3, "HSE06": -0.3}, {"member": "n = 2 (Zr28Sc4O62)", "note": "Its own record lists a doubt. The cell that is listed as the polar phase is strongly distorted, and lies 25% of the way to the tetragonal phase. The cell that is listed as the best-oriented polar phase is strongly distorted, and lies 25% of the way to the tetragonal phase.", "r²SCAN+rVV10": 0.0, "r²SCAN": 0.0, "PBEsol": 0.0, "LDA": 0.0, "HSE06": 0.0}], "agreement": {"margin": 2.0, "all methods": {"on_each_member's_sign": {"agree": 0, "disagree": 0, "too_close_to_tell": 3}, "on_each_pair's_order": {"agree": 0, "disagree": 0, "too_close_to_tell": 3}}, "r²SCAN against r²SCAN+rVV10": {"on_each_member's_sign": {"agree": 0, "disagree": 0, "too_close_to_tell": 3}, "on_each_pair's_order": {"agree": 0, "disagree": 0, "too_close_to_tell": 3}, "mean_difference": -0.0333, "mean_absolute_difference_as_percent_of_the_mean_size": null, "mean_absolute_difference_in_changes_between_members_as_percent_of_their_mean_size": null}, "PBEsol against r²SCAN+rVV10": {"on_each_member's_sign": {"agree": 0, "disagree": 0, "too_close_to_tell": 3}, "on_each_pair's_order": {"agree": 0, "disagree": 0, "too_close_to_tell": 3}, "mean_difference": -0.0333, "mean_absolute_difference_as_percent_of_the_mean_size": null, "mean_absolute_difference_in_changes_between_members_as_percent_of_their_mean_size": null}, "LDA against r²SCAN+rVV10": {"on_each_member's_sign": {"agree": 0, "disagree": 0, "too_close_to_tell": 3}, "on_each_pair's_order": {"agree": 0, "disagree": 0, "too_close_to_tell": 3}, "mean_difference": -0.0333, "mean_absolute_difference_as_percent_of_the_mean_size": null, "mean_absolute_difference_in_changes_between_members_as_percent_of_their_mean_size": null}, "HSE06 against r²SCAN+rVV10": {"on_each_member's_sign": {"agree": 0, "disagree": 0, "too_close_to_tell": 3}, "on_each_pair's_order": {"agree": 0, "disagree": 0, "too_close_to_tell": 3}, "mean_difference": -0.0333, "mean_absolute_difference_as_percent_of_the_mean_size": null, "mean_absolute_difference_in_changes_between_members_as_percent_of_their_mean_size": null}}}, {"quantity": "the polar phase's gap, in eV", "methods_and_checks": ["DFT, from structures that the learned potential PET-MAD proposed. Each semilocal functional has its own relaxations, and any other method is a single point on those of r²SCAN+rVV10. A film is a bulk cell, strained from its own composition's stress-free polar phase. The gap counts a defect's level. The nearest checks against measurements follow. The HSE06 gap, against a film of Hf0.5Zr0.5O2: 6% too high on 1 value (mark 10%). This met our marks."], "members": [{"member": "n = 0 (Zr32O64)", "r²SCAN+rVV10": 4.4, "r²SCAN": 4.4, "PBEsol": 3.87, "LDA": 3.9, "HSE06": 5.52}, {"member": "n = 1 (Zr30Sc2O63)", "r²SCAN+rVV10": 3.79, "r²SCAN": 3.87, "PBEsol": 3.41, "LDA": 3.37, "HSE06": 4.92}, {"member": "n = 2 (Zr28Sc4O62)", "note": "Its own record lists a doubt. The cell that is listed as the polar phase is strongly distorted, and lies 25% of the way to the tetragonal phase.", "r²SCAN+rVV10": 4.06, "r²SCAN": 4.08, "PBEsol": 3.6, "LDA": 3.67, "HSE06": 5.19}], "agreement": {"margin": 0.03, "all methods": {"on_each_member's_sign": {"agree": 3, "disagree": 0}, "on_each_pair's_order": {"agree": 3, "disagree": 0}}, "r²SCAN against r²SCAN+rVV10": {"on_each_member's_sign": {"agree": 3, "disagree": 0}, "on_each_pair's_order": {"agree": 3, "disagree": 0}, "mean_difference": 0.0333, "mean_absolute_difference_as_percent_of_the_mean_size": 0.8, "mean_absolute_difference_in_changes_between_members_as_percent_of_their_mean_size": 13.1}, "PBEsol against r²SCAN+rVV10": {"on_each_member's_sign": {"agree": 3, "disagree": 0}, "on_each_pair's_order": {"agree": 3, "disagree": 0}, "mean_difference": -0.457, "mean_absolute_difference_as_percent_of_the_mean_size": 11.2, "mean_absolute_difference_in_changes_between_members_as_percent_of_their_mean_size": 24.6}, "LDA against r²SCAN+rVV10": {"on_each_member's_sign": {"agree": 3, "disagree": 0}, "on_each_pair's_order": {"agree": 3, "disagree": 0}, "mean_difference": -0.437, "mean_absolute_difference_as_percent_of_the_mean_size": 10.7, "mean_absolute_difference_in_changes_between_members_as_percent_of_their_mean_size": 18.0}, "HSE06 against r²SCAN+rVV10": {"on_each_member's_sign": {"agree": 3, "disagree": 0}, "on_each_pair's_order": {"agree": 3, "disagree": 0}, "mean_difference": 1.13, "mean_absolute_difference_as_percent_of_the_mean_size": 27.6, "mean_absolute_difference_in_changes_between_members_as_percent_of_their_mean_size": 1.6}}}, {"quantity": "the barrier to uniform reversal by the tetragonal structure, in meV per formula unit", "methods_and_checks": ["DFT, from structures that the learned potential PET-MAD proposed. Each semilocal functional has its own relaxations, and any other method is a single point on those of r²SCAN+rVV10. A film is a bulk cell, strained from its own composition's stress-free polar phase. A barrier is its top over the starting state, so it leaves out the larger climb from any lower structure on the way. Barriers have no measured values. The nearest checks against measurements follow, for r²SCAN+rVV10. The steepest slope of a uniform reversal's energy against its polarisation, on the route where it's least, against the coercive fields along c of (111) HfO2 films with Ce, Y or Zr: 7.7 times as large on 5 values (mark 50%). This missed our marks. Films switch by nuclei and moving walls."], "members": [{"member": "n = 0 (Zr32O64)", "r²SCAN+rVV10": 42.7, "r²SCAN": 41.2, "PBEsol": 42.0, "LDA": 39.8, "HSE06": 41.2}, {"member": "n = 1 (Zr30Sc2O63)", "r²SCAN+rVV10": 30.3, "r²SCAN": 30.5, "PBEsol": 30.2, "LDA": 26.1, "HSE06": 30.9}, {"member": "n = 2 (Zr28Sc4O62)", "note": "Its own record lists a doubt. The cell that is listed as the polar phase is strongly distorted, and lies 25% of the way to the tetragonal phase. In LDA, the reversed state of the route by the tetragonal structure relaxed to a structure nearer to the tetragonal phase.", "r²SCAN": 12.3, "HSE06": 12.1}]}, {"quantity": "the barrier to uniform reversal across the cation planes, in meV per formula unit", "methods_and_checks": ["DFT, from structures that the learned potential PET-MAD proposed. Each semilocal functional has its own relaxations, and any other method is a single point on those of r²SCAN+rVV10. A film is a bulk cell, strained from its own composition's stress-free polar phase. A barrier is its top over the starting state, so it leaves out the larger climb from any lower structure on the way. Barriers have no measured values. The nearest checks against measurements follow, for r²SCAN+rVV10. The steepest slope of a uniform reversal's energy against its polarisation, on the route where it's least, against the coercive fields along c of (111) HfO2 films with Ce, Y or Zr: 7.7 times as large on 5 values (mark 50%). This missed our marks. Films switch by nuclei and moving walls."], "members": [{"member": "n = 0 (Zr32O64)", "r²SCAN+rVV10": 133.0, "r²SCAN": 145.4, "PBEsol": 138.3, "LDA": 137.2}, {"member": "n = 1 (Zr30Sc2O63)", "r²SCAN+rVV10": 135.1, "r²SCAN": 144.8, "PBEsol": 137.2, "LDA": 137.7, "HSE06": 163.8}, {"member": "n = 2 (Zr28Sc4O62)", "note": "Its own record lists a doubt. The cell that is listed as the polar phase is strongly distorted, and lies 25% of the way to the tetragonal phase. In LDA, the reversed state of the route across the cation planes relaxed to a structure nearer to the tetragonal phase.", "r²SCAN": 172.6, "PBEsol": 164.2, "HSE06": 189.3}]}, {"quantity": "the barrier on the lowest free path found, in meV per formula unit", "methods_and_checks": ["DFT, from structures that the learned potential PET-MAD proposed. Each semilocal functional has its own relaxations, and any other method is a single point on those of r²SCAN+rVV10. A film is a bulk cell, strained from its own composition's stress-free polar phase. A barrier is its top over the starting state, so it leaves out the larger climb from any lower structure on the way. On a free path the rows of atoms needn't reverse in step, so its barrier depends on the cell's size. The main method is r²SCAN+rVV10. The other methods have only the saddle that is highest in the main one. Barriers have no measured values. The nearest checks against measurements follow, for r²SCAN+rVV10. The steepest slope of a uniform reversal's energy against its polarisation, on the route where it's least, against the coercive fields along c of (111) HfO2 films with Ce, Y or Zr: 7.7 times as large on 5 values (mark 50%). This missed our marks. Films switch by nuclei and moving walls."], "members": [{"member": "n = 0 (Zr32O64)", "r²SCAN+rVV10": 42.4, "r²SCAN": 41.0, "PBEsol": 41.7, "HSE06": 40.9}, {"member": "n = 1 (Zr30Sc2O63)", "note": "Its rows are in step at its top.", "r²SCAN+rVV10": 28.2, "r²SCAN": 28.8, "PBEsol": 28.1, "LDA": 23.5, "HSE06": 29.1}, {"member": "n = 2 (Zr28Sc4O62)", "note": "Its own record lists a doubt. The cell that is listed as the polar phase is strongly distorted, and lies 25% of the way to the tetragonal phase.", "r²SCAN": 10.7, "PBEsol": 8.5, "LDA": 4.9}]}, {"quantity": "the polarisation that reverses by the tetragonal structure, in μC/cm²", "methods_and_checks": ["DFT, from structures that the learned potential PET-MAD proposed. Each semilocal functional has its own relaxations, and any other method is a single point on those of r²SCAN+rVV10. A film is a bulk cell, strained from its own composition's stress-free polar phase. The nearest checks against measurements follow, for r²SCAN+rVV10. The polarisation by the tetragonal route, against spontaneous ones inferred from Y-doped HfO2 films: 12% off on 3 values (mark 20%). This met our marks. That polarisation, against √3 times the remanent one of (111) HfO2 films with Ce, Y or Zr: 2.1 times as large on 5 values (mark 20%); the changes are 46% off; 2 of 2 go the right way. This missed our marks. A remanent value counts only the part of a film that is polar and switches."], "members": [{"member": "n = 0 (Zr32O64)", "r²SCAN+rVV10": 53.7, "r²SCAN": 51.7, "PBEsol": 54.5, "LDA": 56.4}, {"member": "n = 1 (Zr30Sc2O63)", "r²SCAN+rVV10": 49.6, "r²SCAN": 47.8, "PBEsol": 50.3, "LDA": 51.9}, {"member": "n = 2 (Zr28Sc4O62)", "note": "Its own record lists a doubt. The cell that is listed as the polar phase is strongly distorted, and lies 25% of the way to the tetragonal phase. In LDA, the reversed state of the route by the tetragonal structure relaxed to a structure nearer to the tetragonal phase.", "r²SCAN": 39.0, "PBEsol": 40.9}]}, {"quantity": "the polarisation that reverses across the cation planes, in μC/cm²", "methods_and_checks": ["DFT, from structures that the learned potential PET-MAD proposed. Each semilocal functional has its own relaxations, and any other method is a single point on those of r²SCAN+rVV10. A film is a bulk cell, strained from its own composition's stress-free polar phase. The nearest checks against measurements follow, for r²SCAN+rVV10. The polarisation by the tetragonal route, against spontaneous ones inferred from Y-doped HfO2 films: 12% off on 3 values (mark 20%). This met our marks. That polarisation, against √3 times the remanent one of (111) HfO2 films with Ce, Y or Zr: 2.1 times as large on 5 values (mark 20%); the changes are 46% off; 2 of 2 go the right way. This missed our marks. A remanent value counts only the part of a film that is polar and switches."], "members": [{"member": "n = 0 (Zr32O64)", "r²SCAN+rVV10": 66.4, "r²SCAN": 67.8, "PBEsol": 66.2, "LDA": 66.1}, {"member": "n = 1 (Zr30Sc2O63)", "r²SCAN+rVV10": 66.3, "r²SCAN": 67.6, "PBEsol": 66.2, "LDA": 66.4}, {"member": "n = 2 (Zr28Sc4O62)", "note": "Its own record lists a doubt. The cell that is listed as the polar phase is strongly distorted, and lies 25% of the way to the tetragonal phase. In LDA, the reversed state of the route across the cation planes relaxed to a structure nearer to the tetragonal phase.", "PBEsol": 74.3}]}]}